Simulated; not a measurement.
{"formula": "MgBr2·6H2O", "space_group": "C2/m", "property": "band gap", "method": {"name": "HSE06, without phonons or spin–orbit coupling, but for the values that name the coupling", "program": "dft", "known_error": "In our tests on crystals of molecules or rare-gas atoms, HSE06's gap was 2 to 4.6 eV narrower than our G₀W₀'s and 3.8 narrower than one measured band gap, though 0.3 above one edge of absorption."}, "notes": ["Coordinates of k are in the reciprocal axes of the conventional cell."], "structure": {"cell": {"a": 10.143, "b": 7.033, "c": 6.25, "beta": 92.86}, "sites": [["Mg", "2a", 0, 0, 0], ["O", "4i", 0.1946, 0, 0.1089], ["O", "8j", 0.047, 0.211, 0.7881], ["H", "4i", 0.2324, 0, 0.2553], ["H", "4i", 0.2669, 0, 1.0134], ["H", "8j", 0.0182, 0.299, 0.2756], ["H", "8j", 0.1185, 0.2001, 0.6914], ["Br", "4i", 0.315, 0, 0.6094]], "relaxed_in": "r²SCAN+rVV10", "starting_structure": "a calculated one from the Materials Project"}, "values": {"band_gap_eV": 5.62, "gap_type": "indirect, but nearly direct", "valence_top_at": "zone-boundary point k = (0, 0, 0.5)", "conduction_bottom_at": "Γ", "least_direct_gap_eV": 5.64, "least_direct_gap_at": "Γ", "band_gap_with_spin_orbit_eV": 5.56}, "ground_state": {"method": "r²SCAN+rVV10", "program": "dft", "energy_above_hull_meV_per_atom": 0, "band_gap_eV": 4.83, "magnetic_order": "none"}, "notes_on_the_results": {"notes": ["The gap with spin–orbit coupling is HSE06's, less the 0.06 eV that the coupling takes from the gap in r²SCAN on this structure."]}, "run_times": {"this_property": ["HSE06 single point with band energies (21 atoms, 3×3×3 k-mesh, bands at 5 k-points): 10 s on 16 vCPUs (AMD EPYC).", "r²SCAN single point (21 atoms, 48 k-points): 8 s on 4 vCPUs (AMD EPYC).", "r²SCAN single point (21 atoms, 180 k-points): 7 s on 16 vCPUs (AMD EPYC).", "r²SCAN single point with band energies (21 atoms, 48 k-points, bands at 98 k-points): 9 s on 16 vCPUs (AMD EPYC).", "r²SCAN single point with band energies (21 atoms, 48 k-points, bands at 20 k-points): 8 s on 4 vCPUs (AMD EPYC).", "r²SCAN+SOC single point with band energies (21 atoms, 48 k-points, with a search for the band edges over many further k-points): 9 s on 16 vCPUs (AMD EPYC).", "Together these used 10 vCPU-minutes.", "Of these, the runs added for a study of the band edges with spin–orbit coupling (methods run: r²SCAN, r²SCAN+SOC) used 7.7 vCPU-minutes.", "A calculation may also rest on runs that weren't added for it."]}}